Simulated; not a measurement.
{"formula": "Y2MoCrSi2C", "space_group": "Cm", "property": "surface energy and work function", "of": {"face": "(0 0 1)", "terminations": ["Si, with Y at 0.18 Å and Cr at 1.41 Å beneath it as cut", "Si, with Y at 0.22 Å and Mo at 1.44 Å beneath it as cut"]}, "method": {"name": "r²SCAN on a slab", "program": "dft", "known_error": "In our r²SCAN tests on four faces of Fe and Ni, work functions were 0.25 to 1.0 eV too low, and Fe's mean surface energy matched measurement; other magnets' are untested."}, "notes": ["The slab was started in the crystal's magnetic order, and no other was tried at the face.", "The surface stress is rough: in our test on one face of a metal, it went from 0.8 to 1.9 N/m with the mesh and the thickness.", "The moments are sizes, for each element's outermost atoms, however deep those lie. Each is within a sphere whose radius is about 0.4 of its atom's shortest bond, so a change in that bond at the face changes the value by that alone.", "The cut breaks 19.4 Y–Si (3.01 Å) and 4.9 Si–Si (2.50 Å) bonds per nm², for the two new faces together.", "The slab's two sides differ, so its energy and stress are their means, and any pair of numbers is in the order of the terminations.", "The slab is bare and stoichiometric. A learned potential (PET-OMat) chose its cut and starting positions, from which r²SCAN relaxed it, with its middle held. A reconstruction may have been missed, and no other thickness was tried.", "The remaining notes are on the crystal's structure and ground state.", "r²SCAN puts the magnetic metals Cr, Fe and Co too low in energy beside many of their compounds, so one that has been made can seem unstable, most of all where that element is among its competing phases.", "r²SCAN can give a metal moments that are too large, or that the real one lacks, and can choose the wrong order."], "caution": "The crystal's structure or ground state is in some doubt; see the notes after the results.", "values": {"mean_surface_energy_J_per_m2": 1.44, "work_function_eV": [3.66, 3.62], "mean_tensile_surface_stress_averaged_over_directions_N_per_m": 1.0, "outer_atoms_move_out_from_slab_middle_A": [{"Si": -0.01}, {"Si": -0.01}], "moment_within_spheres_of_topmost_atoms_μB": [{"Cr": 1.27}, {"Cr": 1.4}], "their_moment_within_spheres_in_the_crystal_μB": [{"Cr": 1.14}, {"Cr": 1.12}]}, "structure": {"cell": {"a": 10.856, "b": 3.795, "c": 7.067, "beta": 125.76}, "sites": [["Y", "2a", 0, 0, 0], ["Y", "2a", 0.1461, 0, 0.5878], ["Mo", "2a", 0.3676, 0, 0.2135], ["Cr", "2a", 0.7782, 0, 0.3727], ["Si", "2a", 0.4318, 0, 0.6195], ["Si", "2a", 0.7039, 0, 0.962], ["C", "2a", 0.5801, 0, 0.2973]], "relaxed_in": "r²SCAN", "starting_structure": "a calculated one from the Open Quantum Materials Database", "slab": {"atoms": 28, "thickness_A": 22.9, "surface_cell": {"a": 3.79, "b": 5.75, "gamma": 109.3}}}, "ground_state": {"method": "r²SCAN", "program": "dft", "energy_above_hull_meV_per_atom": 23, "magnetic_order": "antiferromagnetic", "kind_of_order_is_decided_in_this_method": false}, "notes_on_the_results": {"notes": ["The remaining notes are on the crystal's structure and ground state.", "The magnetic order is undecided, since the lowest states are too close to rank with confidence."]}, "run_times": {"this_property": ["The learned potential PET-OMat, first guess at the structure, which DFT may not use (28 atoms): 9 s on 4 vCPUs (AMD EPYC).", "The learned potential PET-OMat, screening and relaxations of candidate slabs, 4 runs: from 45 s (at most 96 atoms, 1 face) to 1.7 min (at most 158 atoms, 6 faces) on 16 vCPUs, summing to 5.1 min.", "r²SCAN relaxation in a fixed cell, 5 runs (spin-polarised, cell with vacuum): from 3.3 min (28 atoms, 100 k-points, 5 steps) to 19 min (84 atoms, 20 k-points, 9 steps) on 16 vCPUs (AMD EPYC), summing to 52 min.", "r²SCAN single point, 8 runs (spin-polarised): from 2.0 min (28 atoms, 450 k-points) to 11 min (84 atoms, 30 k-points, cell with vacuum) on 16 vCPUs, summing to 45 min.", "Together these used 27 vCPU-hours.", "These runs were for 5 cuts of its faces together."]}}